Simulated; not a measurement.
{"material": "ZrO2 with Sr on 3.12% of the cation sites and Ta on 6.25% of the cation sites, stress-free", "series": ["Fluorite oxides with 1 Sr on cation sites and 2 Ta on cation sites, in a cell of 32 formula units, stress-free: the host changes", "ZrO2 with 1 X on cation sites and 2 Ta on cation sites, in a cell of 32 formula units, stress-free: the element X changes", "ZrO2 with n Sr on cation sites and 2n Ta on cation sites, in a cell of 32 formula units, stress-free: the number n changes"], "method": "Plane-wave PAW DFT in our DFT code, with static nuclei, in a neutral periodic cell of 32 formula units, Zr29Ta2SrO64. Structures were searched with the learned potential PET-MAD, which also proposed the steps, and relaxed on r²SCAN+rVV10's forces at the k-point (¼, ¼, ¼). Values in r²SCAN, PBEsol and LDA are each relaxed again in that functional, on its own lattice, and HSE06's are single points on the r²SCAN+rVV10 structures. Energies, gaps and charges are taken on four k-points that include Γ, after a search for lower electronic states, which also tries spin in the main method, and in the others if the gap is narrow. A gap is between the last filled and the first empty level there, a defect's included. The smooth cutoff is centred at 570 eV, or 510 eV in HSE06. The cell's edges are free and its angles held. The polar phase's long axis is a, its polar and spacer layers alternate along b, and its polar axis is c. Space groups are those of the pure oxides. The starting state was tested for a plateau by relaxing its atoms further, towards 0.001 eV/Å, and then its cell if they moved, and any fall of over 0.5 meV per formula unit was kept. The reversed states and any minimum on a route weren't tested so. The cations are in one fixed quasi-random arrangement. Coordinations are Hoppe's effective ones, with their weighted bond lengths. The dopants' and vacancies' sites aren't searched again in the reversed state, so it can differ in energy. Uniform reversal is a climbing elastic band on which the rows of anions along c are held in step, as is the ions' net shift along a and b. The atoms are otherwise free. A barrier is its top over the starting state. That top wasn't tested for a second unstable direction, so a lower way may lie beside it. The polarisation is half the charge that a reversal moves along c, by Berry phases. Those phases, and the images' and the reversed state's energies, are at (¼, ¼, ¼). The steepest slope is the field along c at which the band's own path would run downhill throughout. Nothing is relaxed in a field, so it only estimates the intrinsic coercive field. Real films switch by nuclei and moving walls, at lower fields. The free path holds no atoms, and its barrier depends on the cell's size. It was searched with PET-MAD, on which its way between the saddles rests. The other methods have only the saddle that is highest in the main one.", "known_errors": ["The checks against measurements give mean differences, for r²SCAN+rVV10 unless another method is named. Our marks were set beforehand. A value's is in brackets, and changes between compositions or stresses have to be within 50% of their size, with 80% going the right way.", "The polarisation by the tetragonal route, against spontaneous ones inferred from Y-doped HfO2 films: 12% off on 3 values (mark 20%). This met our marks.", "That polarisation, against √3 times the remanent one of (111) HfO2 films with Ce, Y or Zr: 2.1 times as large on 5 values (mark 20%); the changes are 46% off; 2 of 2 go the right way. This missed our marks. A remanent value counts only the part of a film that is polar and switches.", "The steepest slope of a uniform reversal's energy against its polarisation, on the route where it's least, against the coercive fields along c of (111) HfO2 films with Ce, Y or Zr: 7.7 times as large on 5 values (mark 50%). This missed our marks. Films switch by nuclei and moving walls.", "Barriers have no measured values. Other dopants weren't checked, nor the effects of vacancies or strain.", "VASP's r²SCAN+rVV10 differs by 4% on 22 barriers (of 74 meV per formula unit on average).", "In undoped crystals, on 24 barriers (of 106 meV per formula unit on average), the differences from the RPA are 5% for r²SCAN+rVV10, 7% for r²SCAN, 5% for PBEsol, 9% for LDA and 12% for HSE06.", "The free path is searched twice, the second time harder, and the lower sound one is kept. ", "Our DFT code warns that the Berry phases' mesh is coarse, but 2×2×4 k-points changed 15 polarisations by 0.3% at most.", "Another quasi-random arrangement of the dopants changed 48 uniform barriers by 11% on average, and 37 meV per formula unit at most."], "starting_state": {"r²SCAN+rVV10": {"a_b_c_A": [5.277, 5.066, 5.091], "volume_per_cation_site_A3": 34.02, "by_element": {"Ta": {"coordination": 6.7, "bond_A": 2.049, "bader_charge_e": 3.04}, "Zr": {"coordination": 6.7, "bond_A": 2.145, "bader_charge_e": 2.69}, "Sr": {"coordination": 6.9, "bond_A": 2.389, "bader_charge_e": 1.59}, "O": {"coordination": 3.3, "bond_A": 2.138, "bader_charge_e": -1.34}}, "mean_anion_shifts_from_fluorite_A": {"tetragonal_along_a": 0.358, "polar_along_c": 0.289, "antipolar_along_c": 0.283}}, "gap_eV": {"r²SCAN+rVV10": 4.1, "HSE06": 5.22}}, "uniform_reversal": {"by the tetragonal structure": {"motion": "The threefold oxygens go back through their fluorite sites, and the same layers end polar.", "barrier_meV_per_formula_unit": {"r²SCAN+rVV10": 36.8, "r²SCAN": 34.8, "LDA": 34.1, "HSE06": 34.9}, "polarisation_uC_per_cm2": {"r²SCAN+rVV10": 53.5, "r²SCAN": 51.3, "PBEsol": 54.2, "LDA": 56.5}, "steepest_slope_as_a_field_there_and_back_MV_per_cm": {"r²SCAN+rVV10": [9.8, 10.1], "r²SCAN": [8.9, 9.4], "PBEsol": [9.8, 10.0], "LDA": [10.0, 10.5]}, "reversed_state's_energy_meV_per_formula_unit": {"r²SCAN+rVV10": -5.0, "r²SCAN": -5.0, "PBEsol": -4.6, "LDA": -4.7}, "r²SCAN+rVV10": {"band": "It began as a straight one by the undistorted tetragonal structure, since a band by way of the relaxed tetragonal minimum was higher.", "anions'_mean_travel_against_the_cations_A": 0.576, "effective_charge_of_an_anion_over_that_travel_e": -1.97, "images": {"charge_switched_uC_per_cm2": [0.0, 7.2, 14.1, 21.4, 29.0, 39.9, 53.2, 66.5, 76.0, 85.1, 92.7, 99.7, 107.0], "energy_meV_per_formula_unit": [0.0, 6.2, 19.9, 32.6, 36.9, 31.1, 25.7, 31.6, 35.3, 29.7, 15.7, 1.4, -5.0], "largest_force_left_eV_per_A": 0.04}}, "top": {"r²SCAN+rVV10": {"a_b_c_A": [5.259, 5.094, 5.099], "volume_per_cation_site_A3": 34.15, "by_element": {"Ta": {"coordination": 5.8, "bond_A": 2.012, "bader_charge_e": 3.03}, "Zr": {"coordination": 6.3, "bond_A": 2.136, "bader_charge_e": 2.69}, "Sr": {"coordination": 7.6, "bond_A": 2.417, "bader_charge_e": 1.59}, "O": {"coordination": 3.1, "bond_A": 2.13, "bader_charge_e": -1.34}}, "mean_anion_shifts_from_fluorite_A": {"tetragonal_along_a": 0.307, "polar_along_c": 0.124, "antipolar_along_c": 0.098}}, "gap_eV": {"r²SCAN+rVV10": 4.34, "HSE06": 5.47}}}, "with the layers changing roles": {"motion": "The spacer layers turn polar as the polar ones turn into spacers. Halfway is the Pbcn structure, or the tetragonal one where the antipolar shift vanishes.", "barrier_meV_per_formula_unit": {"r²SCAN+rVV10": 38.4, "r²SCAN": 35.7, "PBEsol": 38.3, "HSE06": 36.2}, "polarisation_uC_per_cm2": {"r²SCAN+rVV10": 53.5, "r²SCAN": 51.3, "PBEsol": 54.2, "LDA": 56.4}, "steepest_slope_as_a_field_there_and_back_MV_per_cm": {"r²SCAN+rVV10": [9.6, 9.6], "r²SCAN": [8.9, 8.8], "PBEsol": [10.2, 10.0], "LDA": [9.9, 10.3]}, "reversed_state's_energy_meV_per_formula_unit": {"r²SCAN+rVV10": 0.2, "r²SCAN": -0.1, "PBEsol": 0.2, "LDA": 0.4}, "antipolar_shift_near_halfway_A": {"r²SCAN+rVV10": 0.01, "r²SCAN": 0.01, "PBEsol": 0.01, "LDA": 0.01}, "r²SCAN+rVV10": {"anions'_mean_travel_against_the_cations_A": 0.576, "effective_charge_of_an_anion_over_that_travel_e": -1.97, "images": {"charge_switched_uC_per_cm2": [0.0, 6.0, 12.1, 18.3, 24.7, 29.3, 40.2, 51.5, 63.7, 76.7, 81.0, 87.1, 93.5, 99.6, 105.7, 107.0], "energy_meV_per_formula_unit": [0.0, 4.7, 15.8, 27.9, 35.6, 36.9, 31.2, 25.6, 31.4, 38.5, 37.2, 30.7, 18.9, 6.8, 0.4, 0.2], "largest_force_left_eV_per_A": 0.07}}, "top": {"r²SCAN+rVV10": {"a_b_c_A": [5.267, 5.097, 5.096], "volume_per_cation_site_A3": 34.2, "by_element": {"Ta": {"coordination": 5.2, "bond_A": 1.983, "bader_charge_e": 3.02}, "Zr": {"coordination": 6.3, "bond_A": 2.136, "bader_charge_e": 2.69}, "Sr": {"coordination": 7.6, "bond_A": 2.42, "bader_charge_e": 1.59}, "O": {"coordination": 3.1, "bond_A": 2.127, "bader_charge_e": -1.34}}, "mean_anion_shifts_from_fluorite_A": {"tetragonal_along_a": 0.31, "polar_along_c": -0.116, "antipolar_along_c": 0.098}}, "gap_eV": {"r²SCAN+rVV10": 4.37, "HSE06": 5.5}}}, "across the cation planes": {"motion": "The threefold oxygens go on through a plane of cations, by the Pbcm structure. That moves charge the opposite way to the other two routes.", "barrier_meV_per_formula_unit": {"r²SCAN+rVV10": 125.8, "r²SCAN": 137.3, "PBEsol": 128.4, "LDA": 126.1, "HSE06": 157.0}, "polarisation_uC_per_cm2": {"r²SCAN+rVV10": 66.4, "r²SCAN": 67.9, "PBEsol": 66.2, "LDA": 65.9}, "steepest_slope_as_a_field_there_and_back_MV_per_cm": {"r²SCAN+rVV10": [14.3, 14.6], "r²SCAN": [15.1, 15.7], "PBEsol": [15.2, 15.6], "LDA": [15.5, 15.8]}, "reversed_state's_energy_meV_per_formula_unit": {"r²SCAN+rVV10": 0.1, "r²SCAN": -0.1, "PBEsol": 0.2, "LDA": 0.4}, "r²SCAN+rVV10": {"anions'_mean_travel_against_the_cations_A": 0.697, "effective_charge_of_an_anion_over_that_travel_e": -2.02, "images": {"charge_switched_uC_per_cm2": [0.0, 8.4, 18.8, 32.5, 48.7, 67.2, 85.3, 101.2, 114.1, 124.4, 132.8], "energy_meV_per_formula_unit": [0.0, 7.8, 32.8, 73.6, 110.9, 125.9, 110.7, 73.8, 34.0, 8.1, 0.1], "largest_force_left_eV_per_A": 0.03}}, "top": {"r²SCAN+rVV10": {"a_b_c_A": [5.299, 4.998, 5.026], "volume_per_cation_site_A3": 33.28, "by_element": {"Ta": {"coordination": 5.8, "bond_A": 1.999, "bader_charge_e": 3.01}, "Zr": {"coordination": 6.2, "bond_A": 2.132, "bader_charge_e": 2.67}, "Sr": {"coordination": 6.8, "bond_A": 2.415, "bader_charge_e": 1.59}, "O": {"coordination": 3.0, "bond_A": 2.111, "bader_charge_e": -1.33}}, "mean_anion_shifts_from_fluorite_A": {"tetragonal_along_a": 0.37, "polar_along_c": 0.636, "antipolar_along_c": 0.636}}, "gap_eV": {"r²SCAN+rVV10": 4.11, "HSE06": 5.17}}}}, "easiest_uniform_route": {"r²SCAN+rVV10": "by the tetragonal structure or with the layers changing roles (within 2 meV)", "r²SCAN": "by the tetragonal structure or with the layers changing roles (within 2 meV)", "PBEsol": "by the tetragonal structure or with the layers changing roles (within 2 meV)", "LDA": "by the tetragonal structure", "HSE06": "by the tetragonal structure or with the layers changing roles (within 2 meV)"}, "lowest_free_path_found": {"search": "PET-MAD relaxed 14 paths, towards 3 reversed states. The one that was kept, by its r²SCAN+rVV10 top, began as the route with the layers changing roles, taken as a moving front. It has 2 high summits in PET-MAD, of which r²SCAN+rVV10 refined 1.", "barrier_meV_per_formula_unit": {"r²SCAN+rVV10": 32.1, "r²SCAN": 30.1, "PBEsol": 32.1, "LDA": 28.2, "HSE06": 29.9}, "r²SCAN+rVV10": {"barrier_eV_per_cell": 1.03, "barrier_over_the_lowest_uniform_one": 0.87, "rows_of_oxygen_at_the_top": {"under a fifth of the way": 8, "on their way": 6, "over four fifths of the way": 2}}, "top": {"r²SCAN+rVV10": {"a_b_c_A": [5.262, 5.094, 5.099], "volume_per_cation_site_A3": 34.17, "by_element": {"Ta": {"coordination": 5.7, "bond_A": 1.998, "bader_charge_e": 3.02}, "Zr": {"coordination": 6.4, "bond_A": 2.139, "bader_charge_e": 2.69}, "Sr": {"coordination": 7.7, "bond_A": 2.421, "bader_charge_e": 1.59}, "O": {"coordination": 3.1, "bond_A": 2.131, "bader_charge_e": -1.34}}, "mean_anion_shifts_from_fluorite_A": {"tetragonal_along_a": 0.309, "polar_along_c": 0.117, "antipolar_along_c": 0.096}}, "gap_eV": {"r²SCAN+rVV10": 4.35, "HSE06": 5.49}}}, "changes": {"from": "ZrO2, stress-free", "the barrier to uniform reversal by the tetragonal structure, in meV per formula unit": {"r²SCAN+rVV10": -5.4, "r²SCAN": -6.0, "PBEsol": -5.0, "LDA": -4.9, "HSE06": -6.2, "methods_agree_on_the_sign": "yes"}, "the barrier to uniform reversal with the layers changing roles, in meV per formula unit": "Not compared, as the two cases' bands pass by different structures halfway.", "the barrier to uniform reversal across the cation planes, in meV per formula unit": {"r²SCAN+rVV10": -3.3, "r²SCAN": -5.1, "PBEsol": -6.4, "LDA": -4.6, "HSE06": -6.8, "methods_agree_on_the_sign": "yes"}, "the barrier on the lowest free path found, in meV per formula unit": {"r²SCAN+rVV10": -10.1, "r²SCAN": -10.7, "PBEsol": -9.5, "LDA": -10.1, "HSE06": -11.0, "methods_agree_on_the_sign": "yes", "note": "The two paths lead to different reversed states, by different routes, which the methods can rank differently. The two paths differ in kind, as only one has its rows in step at its top."}, "the polarisation that reverses by the tetragonal structure, in μC/cm²": {"r²SCAN+rVV10": -0.2, "r²SCAN": -0.4, "PBEsol": -0.3, "LDA": 0.1, "methods_agree_on_the_sign": "too close to tell"}, "the polarisation that reverses across the cation planes, in μC/cm²": {"r²SCAN+rVV10": -0.1, "r²SCAN": 0.1, "PBEsol": 0.0, "LDA": -0.2, "methods_agree_on_the_sign": "too close to tell"}}, "r²SCAN+rVV10_structure_at_the_top_by_the_tetragonal_structure": {"cell_A": [[10.518, 0.0, 0.0], [0.0, 10.188, 0.0], [0.0, 0.0, 10.198]], "fractional_positions": {"Ta": "0.0116 0.0044 0.0101; 0.5091 0.5119 0.5032", "Zr": "0.0032 0.0013 0.5112; 0.9958 0.2481 0.2640; 0.9861 0.2490 0.7622; 0.0097 0.5038 0.0117; 0.0042 0.5028 0.5110; 0.9924 0.7432 0.2577; 0.9938 0.7440 0.7592; 0.2465 0.0023 0.2643; 0.2443 0.0023 0.7606; 0.2575 0.2507 0.0144; 0.2506 0.2428 0.5131; 0.2425 0.4997 0.7633; 0.2565 0.7446 0.0112; 0.2517 0.7485 0.5106; 0.5091 0.0031 0.0074; 0.5080 0.0061 0.5095; 0.4950 0.2441 0.2559; 0.4868 0.2501 0.7577; 0.5052 0.4977 0.0161; 0.4916 0.7518 0.2604; 0.4905 0.7427 0.7607; 0.7464 0.9985 0.2613; 0.7387 0.0078 0.7580; 0.7552 0.2491 0.0096; 0.7543 0.2478 0.5072; 0.7486 0.4988 0.2612; 0.7393 0.5063 0.7616; 0.7515 0.7444 0.0139; 0.7588 0.7497 0.5104", "Sr": "0.2478 0.5017 0.2671", "O": "0.1530 0.1286 0.1357; 0.1029 0.1232 0.3871; 0.1411 0.1335 0.6427; 0.0951 0.1290 0.8923; 0.0873 0.3754 0.1473; 0.1405 0.3717 0.4237; 0.0745 0.3987 0.6725; 0.1616 0.3879 0.9111; 0.1301 0.6484 0.1297; 0.0985 0.6383 0.3977; 0.1482 0.6336 0.6404; 0.1030 0.6310 0.8842; 0.0781 0.8997 0.1545; 0.1578 0.8845 0.4033; 0.0888 0.8874 0.6561; 0.1660 0.8963 0.9140; 0.4025 0.1066 0.1418; 0.3545 0.1320 0.3833; 0.3931 0.1084 0.6385; 0.3504 0.1223 0.8874; 0.3639 0.3530 0.1416; 0.4166 0.3749 0.4160; 0.3233 0.3460 0.6656; 0.4093 0.3714 0.8971; 0.4032 0.6274 0.1286; 0.3745 0.6336 0.4042; 0.4022 0.5990 0.6404; 0.3507 0.6236 0.8824; 0.3322 0.8568 0.1609; 0.4055 0.8798 0.3998; 0.3352 0.8515 0.6617; 0.4153 0.8640 0.9056; 0.6512 0.1309 0.1391; 0.6065 0.1347 0.3889; 0.6420 0.1392 0.6381; 0.6011 0.1334 0.8859; 0.5998 0.3855 0.1565; 0.6578 0.3968 0.4149; 0.5728 0.3986 0.6514; 0.6587 0.3854 0.9021; 0.6478 0.6304 0.1416; 0.6067 0.6309 0.3888; 0.6441 0.6346 0.6346; 0.6016 0.6305 0.8889; 0.5892 0.8872 0.1534; 0.6578 0.8859 0.4046; 0.5859 0.8904 0.6568; 0.6687 0.8892 0.9064; 0.9065 0.1055 0.1350; 0.8534 0.1200 0.3861; 0.8915 0.1188 0.6373; 0.8520 0.1153 0.8908; 0.8390 0.3496 0.1607; 0.9009 0.3679 0.4014; 0.8283 0.3610 0.6580; 0.9071 0.3642 0.9080; 0.8925 0.6062 0.1412; 0.8539 0.6216 0.3883; 0.8935 0.6191 0.6388; 0.8520 0.6239 0.8866; 0.8340 0.8511 0.1612; 0.9072 0.8668 0.4034; 0.8387 0.8643 0.6581; 0.9249 0.8682 0.9157"}}, "run_times": ["tighter r²SCAN+rVV10 relaxations of the phases in our DFT code, 12 runs (96 atoms): 48 to 73 s each on 8 vCPUs (AMD EPYC 9755).", "one route's r²SCAN+rVV10 relaxations and elastic bands in our DFT code, with starts and steps from PET-MAD, 3 runs (96 atoms): 866 to 2,274 s each on 4 vCPUs (AMD EPYC).", "one route's r²SCAN+rVV10 relaxations and elastic bands in our DFT code, with starts and steps from PET-MAD (96 atoms): 382 s on 8 vCPUs (AMD EPYC).", "a search for paths with PET-MAD, and its r²SCAN+rVV10 saddles in our DFT code, 2 runs (96 atoms): 751 to 1,158 s each on 16 vCPUs (AMD EPYC).", "r²SCAN+rVV10 single points in our DFT code, with a search for lower electronic states and Bader charges (96 atoms): 2,164 s on 8 vCPUs (Intel Xeon).", "the phases, bands and saddle relaxed again in r²SCAN, in our DFT code, with steps from PET-MAD (96 atoms): 2,146 s on 8 vCPUs (AMD EPYC).", "tighter r²SCAN relaxations of the phases in our DFT code (96 atoms): 288 s on 8 vCPUs (AMD EPYC 9755).", "r²SCAN single points in our DFT code, with a search for lower electronic states (96 atoms): 927 s on 8 vCPUs (AMD EPYC 9755).", "the phases, bands and saddle relaxed again in PBEsol, in our DFT code, with steps from PET-MAD (96 atoms): 1,757 s on 8 vCPUs (AMD EPYC).", "tighter PBEsol relaxations of the phases in our DFT code (96 atoms): 206 s on 8 vCPUs (AMD EPYC 9755).", "PBEsol single points in our DFT code, with a search for lower electronic states (96 atoms): 205 s on 8 vCPUs (AMD EPYC 9755).", "the phases, bands and saddle relaxed again in LDA, in our DFT code, with steps from PET-MAD (96 atoms): 2,011 s on 8 vCPUs (Intel Xeon).", "tighter LDA relaxations of the phases in our DFT code (96 atoms): 164 s on 8 vCPUs (AMD EPYC 9755).", "LDA single points in our DFT code, with a search for lower electronic states (96 atoms): 205 s on 8 vCPUs (AMD EPYC 9755).", "HSE06 single points in our DFT code, with a search for lower electronic states (96 atoms): 60 s on one H100.", "r²SCAN+rVV10 single points in our DFT code, with a search for lower electronic states and Berry phases (96 atoms): 1,523 s on 8 vCPUs (AMD EPYC).", "r²SCAN single points in our DFT code, with a search for lower electronic states and Berry phases (96 atoms): 2,795 s on 8 vCPUs (AMD EPYC 9755).", "PBEsol single points in our DFT code, with a search for lower electronic states and Berry phases (96 atoms): 674 s on 8 vCPUs (AMD EPYC 9755).", "LDA single points in our DFT code, with a search for lower electronic states and Berry phases (96 atoms): 609 s on 8 vCPUs (AMD EPYC 9755).", "r²SCAN+rVV10 single points in our DFT code, with a search for lower electronic states, 2 runs (96 atoms): 224 to 225 s each on 8 vCPUs (AMD EPYC 9755)."]}